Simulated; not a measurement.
{"formula": "GaIrS", "space_group": "Pmn2_1", "property": "band gap under pressure", "method": {"name": "r²SCAN, from cells of slightly less and more volume with the shape and atoms relaxed, at 0 K", "program": "dft", "known_error": "In our tests of r²SCAN on nine mostly stiff crystals without moments, the gap's dE/d ln V was on average 1.0 eV from the measured one and its dE/dP 7 meV per GPa, though a soft crystal's error per GPa can be many times that."}, "notes": ["The slopes leave out spin–orbit coupling, which can change them.", "The remaining notes are on the crystal's structure and ground state.", "With spin–orbit coupling a gap in r²SCAN is usually too narrow, so it needn't be nearer the real one than the gap without."], "caution": "Some of these results are doubtful; see the notes after them.", "values": {"gap_slope_with_pressure_meV_per_GPa": -14.8, "gap_slope_with_log_volume_eV": 2.1, "least_direct_gap_slope_with_log_volume_eV": -0.1, "hydrostatic_bulk_modulus_GPa": 142}, "structure": {"cell": {"a": 2.924, "b": 5.437, "c": 6.151}, "sites": [["Ga", "2a", 0, 0.0778, 0], ["Ir", "2a", 0, 0.2789, 0.3561], ["S", "2a", 0, 0.4225, 0.7376]], "relaxed_in": "r²SCAN", "starting_structure": "a calculated one from the Alexandria database"}, "ground_state": {"method": "r²SCAN", "program": "dft", "energy_above_hull_meV_per_atom": 64, "band_gap_eV": 0.85, "band_gap_with_spin_orbit_eV": 0.69, "magnetic_order": "none"}, "notes_on_the_results": {"notes": ["With 2% less and more volume (steps of 0.02 in ln V), and the shape and atoms relaxed, the pressure changes by +2.99 and −2.68 GPa, which is a bulk modulus of 142 GPa. Each 1% of volume changes a by 0.41%, b by 0.24% and c by 0.34%.", "The r²SCAN gap changes by −42 meV when squeezed and by +42 meV when stretched, so dE/d ln V is 2.10 eV and dE/dP is −14.8 meV per GPa.", "The least direct gap changes by +1 meV when squeezed and by −3 meV when stretched, so its dE/d ln V is −0.10 eV and its dE/dP is 0.7 meV per GPa. The two sides differ, so that slope is rough.", "A slope of under 1 eV in the volume is within the method's error, so even its sign is unsure.", "The remaining notes are on the crystal's structure and ground state.", "At its size, the gap in r²SCAN is typically 20 to 40% too narrow, by our tests, and can be under half the real one."]}, "run_times": {"this_property": ["r²SCAN relaxation in a fixed cell, 6 runs (6 atoms, 360 k-points): from 10 s (1 step) to 40 s (5 steps) on 4 vCPUs (AMD EPYC), summing to 2.4 min.", "r²SCAN single point with band energies, 3 runs (6 atoms, bands at 73 k-points): from 10 s (90 k-points) to 14 s (216 k-points) on 4 vCPUs (AMD EPYC), summing to 36 s.", "Together these used 12 vCPU-minutes."]}}